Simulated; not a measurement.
{"formula": "Y3NiAl3Ge2", "space_group": "P-62m", "property": "electric field gradients and quadrupole couplings", "method": {"name": "r²SCAN", "program": "our DFT code", "known_error": "In our tests on 74 crystals, 83 quadrupole couplings of various elements lay typically 10% from the measured ones, and within 25% four times in five, though small ones can be far off."}, "notes": ["The gradients are for atoms at rest. Vzz is the tensor's principal value of largest size. A coupling is the size of eQVzz/h, for the isotope's tabulated quadrupole moment Q (Stone, IAEA, INDC(NDS)-0833, 2021).", "The gradient at Ni is less sure than the known error says. In our repeats of gradients over 0.3 × 10²¹ V/m² that passed our other checks, our DFT code's and VASP's sizes differed by over a quarter at 17 of 48 sites of Ni and 12 of 44 of Ir, against 4% of all others."], "caution": "Some of these results are doubtful; see the notes after them.", "structure": {"cell": {"a": 6.933, "c": 4.165}, "sites": [["Y", "3f", 0.4034, 0, 0], ["Ni", "1a", 0, 0, 0], ["Al", "3g", 0.7736, 0, 0.5], ["Ge", "2d", "1/3", "2/3", 0.5]], "relaxed_in": "r²SCAN", "starting_structure": "a measured one from the Crystallography Open Database"}, "values": {"sites": {"Y": {"Vzz_1e21_V_per_m2": -1.14, "asymmetry": 0.53}, "Ni": {"Vzz_1e21_V_per_m2": 1.74, "asymmetry": 0.0, "isotope": "61Ni", "quadrupole_coupling_size_MHz": 6.82, "highest_NQR_line_MHz": 3.41}, "Al": {"Vzz_1e21_V_per_m2": -1.72, "asymmetry": 0.26, "Vzz_axis": "along c", "isotope": "27Al", "quadrupole_coupling_size_MHz": 6.11, "highest_NQR_line_MHz": 1.81}, "Ge": {"Vzz_1e21_V_per_m2": -10.5, "asymmetry": 0.0, "isotope": "73Ge", "quadrupole_coupling_size_MHz": 49.6, "highest_NQR_line_MHz": 8.27}}}, "ground_state": {"method": "r²SCAN", "program": "our DFT code", "energy_above_hull_meV_per_atom": 0, "magnetic_order": "none"}, "notes_on_the_results": {"notes": ["By Löwdin's projections, Al's p orbital along the axis of Vzz holds 0.91 electrons, and the two across it 0.71 each on average. These counts move charge from anions to cations, so they compare only between sites with like neighbours, and to about 0.03 electron. They can explain a change of tens of percent in a gradient, but no smaller one.", "At Y, Ni and Ge, a coarser mesh of k-points may change the gradient by up to a quarter, or by 0.04 × 10²¹ V/m² where it is small."]}, "run_times": {"this_property": ["Our DFT code, r²SCAN single point with electric field gradients (9 atoms, 2,880 k-points): 11 s on 16 vCPUs (AMD EPYC).", "Our DFT code, r²SCAN single point with electric field gradients (9 atoms, 1,215 k-points): 15 s on 4 vCPUs (AMD EPYC).", "Our DFT code, r²SCAN single point (9 atoms, 588 k-points): 25 s on 4 vCPUs (Intel Xeon).", "Together these used 5.6 vCPU-minutes."]}}